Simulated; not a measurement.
{"formula": "MgTiCuIn", "space_group": "P4mm", "property": "magnetic ordering temperature, exchange couplings and magnons", "method": {"name": "r²SCAN linear response, with a classical Monte Carlo", "program": "The DFT code and UppASD 6.0.2"}, "notes": ["The spins are turned slightly, with all the electrons free to relax, and the energy is mapped on E = −Σ J e·e over pairs of unit vectors, so a positive J favours parallel spins.", "The Curie–Weiss temperature is much rougher than an ordering temperature, and can have the wrong sign where couplings compete.", "A coupling's neighbours are the number of such pairs that an atom of its first site has, on average.", "The remaining notes are on the crystal's structure and ground state.", "r²SCAN can give a metal moments that are too large, or that the real one lacks, and can choose the wrong order."], "caution": "Some of these results are doubtful; see the notes after them.", "values": {"curie_temperature_K": 166, "mean_field_temperature_K": 254, "curie_weiss_temperature_K": 254, "model_keeps_the_order": true, "magnon_bandwidth_meV": 250, "spin_wave_stiffness_meV_Å2": 352, "exchange_stiffness_pJ_per_m": 2.0, "mean_spins_with_what_they_induce_μB": {"Ti": 0.99}, "chief_couplings": [{"pair": "Ti–Ti", "distance_Å": 3.05, "neighbours": 4, "J_meV": 15.2}, {"pair": "Ti–Ti", "distance_Å": 4.31, "neighbours": 4, "J_meV": -3.3}, {"pair": "Ti–Ti", "distance_Å": 6.1, "neighbours": 4, "J_meV": 4.1}, {"pair": "Ti–Ti", "distance_Å": 6.82, "neighbours": 8, "J_meV": -0.8}, {"pair": "Ti–Ti", "distance_Å": 7.57, "neighbours": 2, "J_meV": 3.3}, {"pair": "Ti–Ti", "distance_Å": 8.72, "neighbours": 8, "J_meV": -1.0}, {"pair": "Ti–Ti", "distance_Å": 12.2, "neighbours": 4, "J_meV": 1.6}]}, "structure": {"cell": {"a": 3.05, "c": 7.575}, "sites": [["Mg", "1a", 0, 0, 0], ["Ti", "1a", 0, 0, 0.4157], ["Cu", "1b", 0.5, 0.5, 0.2138], ["In", "1b", 0.5, 0.5, 0.6974]], "relaxed_in": "r²SCAN", "starting_structure": "a calculated one from the Alexandria database"}, "ground_state": {"method": "r²SCAN", "program": "dft", "energy_above_hull_meV_per_atom": 42, "magnetic_order": "ferromagnetic", "kind_of_order_is_decided_in_this_method": false}, "notes_on_the_results": {"notes": ["In this calculation it is a metal.", "All of one atom's couplings add up to: Ti +65.7 meV. The model fades them out between 12 and 24 Å, and each sum is of the faded ones, though the chief couplings are given whole.", "In the model this order is stable against every small turn, so no spiral, canting or other order lies lower.", "Moments this small change their size as they turn, which the model leaves out, so the temperatures may be wrong by a factor of two or more. Couplings that oppose this order cancel 39% of those that favour it. The Monte Carlo's figure is sensitive to errors in that share.", "The magnons are from linear spin-wave theory without anisotropy. Their stiffness is the geometric mean of three principal values that run from 260 to 650 meV Å². The higher magnons would be broadened by the electrons' spin flips. The model holds these small moments at a fixed size, so its magnons may be far off.", "The response is on a k-mesh of 1,792 points, with a smearing of 0.1 eV.", "A metal's distant couplings converge slowly. In our test on 142 metals of up to 16 atoms, by the force theorem, a k-mesh 1.5 times as fine, with the couplings faded out by 36 Å, changed the mean-field temperature by a median 1%. It changed those stiffnesses and magnon speeds that we would give as values by a median 3%, and one in ten by over 14%, and it reversed the order's stability against small turns in 9 of the metals.", "The remaining notes are on the crystal's structure and ground state.", "The magnetic order is undecided, since the lowest states are too close to rank with confidence."]}, "run_times": {"this_property": ["r²SCAN single point (4 atoms, 196 k-points, spin-polarised, light settings): 8 s on 4 vCPUs (AMD EPYC).", "r²SCAN single point with exchange couplings (4 atoms, 1,792 k-points, spin-polarised): 4.9 min on 4 vCPUs (Intel Xeon).", "UppASD, classical Heisenberg Monte Carlo temperature scan with the model's ground state and spin waves (1 spin and 415 couplings per cell, supercells of some thousands of spins): 5.7 min on 2 vCPUs (AMD EPYC).", "Together these used 32 vCPU-minutes."]}}